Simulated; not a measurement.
{"formula": "KPdRhF6", "space_group": "Imma", "property": "band gap", "method": {"name": "HSE06, without phonons or spin–orbit coupling", "program": "dft", "known_error": "In our one test on a magnet of a 4d or 5d metal HSE06's gap was about 2 eV wider than the measured one, and in 44 magnetic insulators of 3d metals it missed by 0.7 eV on average."}, "notes": ["Excitations within a partly filled d shell can absorb light far below this gap.", "The remaining notes are on the crystal's structure and ground state.", "r²SCAN can choose the wrong magnetic order, or give one to a crystal that really has none."], "structure": {"cell": {"a": 7.331, "b": 7.452, "c": 10.579}, "sites": [["K", "4e", 0, 0.25, 0.6087], ["Pd", "4c", 0.25, 0.25, 0.25], ["Rh", "4a", 0, 0, 0], ["F", "4e", 0, 0.25, 0.3534], ["F", "4e", 0, 0.25, 0.9366], ["F", "16j", 0.1978, 0.0251, 0.125]], "relaxed_in": "r²SCAN", "starting_structure": "a calculated one from the Alexandria database"}, "values": {"band_gap_eV": 3.19, "gap_type": "direct", "valence_top_at": "Γ", "conduction_bottom_at": "Γ", "least_direct_gap_eV": 3.19}, "ground_state": {"method": "r²SCAN", "program": "dft", "energy_above_hull_meV_per_atom": 29, "band_gap_eV": 1.51, "magnetic_order": "antiferromagnetic"}, "run_times": {"this_property": ["HSE06 single point with band energies (18 atoms, 3×3×3 k-mesh, bands at 4 k-points, spin-polarised): 49 s on 16 vCPUs (Intel Xeon)."]}}